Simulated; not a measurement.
{"series": "Defects on Al's site in AlP, at a charge of +2, as scatterers of heat", "what_changes": "the guest", "about": "These values are gathered from the members' own records, and the series may have further members that aren't given here. A pair of members is compared in the methods that have both. The methods disagree on it if two put it in opposite orders, each by more than any stated margin, and it's otherwise too close to tell if one is within that margin. Signs are counted likewise. A percentage is null where the mean size is within the margin. Agreement between methods doesn't show that they're right.", "quantities": [{"quantity": "the thermal resistivity that 1e20 defects per cm³ add at 300 K, in m K/kW", "methods_and_checks": ["Each value is from VASP's force constants in that method, our T-matrix for one defect, and phono3py's Boltzmann equation, with our own sum over the three lowest branches. HSE06 and PBEsol take part of their force constants from r²SCAN, so the three aren't independent. Scattering by free carriers is left out, and for dopants that give them the measured added resistivity is typically four times r²SCAN's. For other impurities r²SCAN's is typically off by a factor of 1.6, either way. Both missed our pass mark of 1.5. Defects nearly always lower the conductivity, so the tally of signs says little here."], "members": [{"member": "As", "r²SCAN": 7.32, "HSE06": 6.79, "PBEsol": 7.4}, {"member": "Sb", "r²SCAN": 13.4, "HSE06": 13.2, "PBEsol": 14.7}, {"member": "Ta", "r²SCAN": 20.2, "HSE06": 20.5, "PBEsol": 22.9}], "agreement": {"all methods": {"on_each_member's_sign": {"agree": 3, "disagree": 0}, "on_each_pair's_order": {"agree": 3, "disagree": 0}}, "HSE06 against r²SCAN": {"on_each_member's_sign": {"agree": 3, "disagree": 0}, "on_each_pair's_order": {"agree": 3, "disagree": 0}, "mean_difference": -0.143, "mean_absolute_difference_as_percent_of_the_mean_size": 2.5, "mean_absolute_difference_in_changes_between_members_as_percent_of_their_mean_size": 6.4}, "PBEsol against r²SCAN": {"on_each_member's_sign": {"agree": 3, "disagree": 0}, "on_each_pair's_order": {"agree": 3, "disagree": 0}, "mean_difference": 1.36, "mean_absolute_difference_as_percent_of_the_mean_size": 10.0, "mean_absolute_difference_in_changes_between_members_as_percent_of_their_mean_size": 20.3}}}, {"quantity": "the fall in the conductivity, as a mean over directions, at 300 K with 1e20 defects per cm³, in per cent", "methods_and_checks": ["Each value is from VASP's force constants in that method, our T-matrix for one defect, and phono3py's Boltzmann equation, with our own sum over the three lowest branches. HSE06 and PBEsol take part of their force constants from r²SCAN, so the three aren't independent. Scattering by free carriers is left out, and for dopants that give them the measured added resistivity is typically four times r²SCAN's. For other impurities r²SCAN's is typically off by a factor of 1.6, either way. Both missed our pass mark of 1.5. Defects nearly always lower the conductivity, so the tally of signs says little here."], "members": [{"member": "As", "r²SCAN": 44.0, "HSE06": 42.1, "PBEsol": 38.4}, {"member": "Sb", "r²SCAN": 59.0, "HSE06": 58.5, "PBEsol": 55.3}, {"member": "Ta", "r²SCAN": 68.4, "HSE06": 68.7, "PBEsol": 65.9}], "agreement": {"margin": 1.0, "all methods": {"on_each_member's_sign": {"agree": 3, "disagree": 0}, "on_each_pair's_order": {"agree": 3, "disagree": 0}}, "HSE06 against r²SCAN": {"on_each_member's_sign": {"agree": 3, "disagree": 0}, "on_each_pair's_order": {"agree": 3, "disagree": 0}, "mean_difference": -0.7, "mean_absolute_difference_as_percent_of_the_mean_size": 1.6, "mean_absolute_difference_in_changes_between_members_as_percent_of_their_mean_size": 9.0}, "PBEsol against r²SCAN": {"on_each_member's_sign": {"agree": 3, "disagree": 0}, "on_each_pair's_order": {"agree": 3, "disagree": 0}, "mean_difference": -3.93, "mean_absolute_difference_as_percent_of_the_mean_size": 6.9, "mean_absolute_difference_in_changes_between_members_as_percent_of_their_mean_size": 12.7}}}, {"quantity": "the guest's mean stiffness against being moved alone, as a change in per cent from that of the atom that it replaces", "methods_and_checks": ["Each value is from VASP's force constants in that method, our T-matrix for one defect, and phono3py's Boltzmann equation, with our own sum over the three lowest branches. HSE06 and PBEsol take part of their force constants from r²SCAN, so the three aren't independent. Scattering by free carriers is left out, and for dopants that give them the measured added resistivity is typically four times r²SCAN's. For other impurities r²SCAN's is typically off by a factor of 1.6, either way. Both missed our pass mark of 1.5."], "members": [{"member": "As", "r²SCAN": 14.0, "HSE06": 24.0, "PBEsol": 15.0}, {"member": "Sb", "r²SCAN": 20.0, "HSE06": 27.0, "PBEsol": 18.0}, {"member": "Ta", "r²SCAN": 72.0, "HSE06": 73.0, "PBEsol": 76.0}], "agreement": {"margin": 2.0, "all methods": {"on_each_member's_sign": {"agree": 3, "disagree": 0}, "on_each_pair's_order": {"agree": 3, "disagree": 0}}, "HSE06 against r²SCAN": {"on_each_member's_sign": {"agree": 3, "disagree": 0}, "on_each_pair's_order": {"agree": 3, "disagree": 0}, "mean_difference": 6.0, "mean_absolute_difference_as_percent_of_the_mean_size": 17.0, "mean_absolute_difference_in_changes_between_members_as_percent_of_their_mean_size": 15.5}, "PBEsol against r²SCAN": {"on_each_member's_sign": {"agree": 3, "disagree": 0}, "on_each_pair's_order": {"agree": 3, "disagree": 0}, "mean_difference": 1.0, "mean_absolute_difference_as_percent_of_the_mean_size": 6.6, "mean_absolute_difference_in_changes_between_members_as_percent_of_their_mean_size": 10.3}}}]}